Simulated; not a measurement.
{"formula": "ScTi2Ga4", "space_group": "I4/mmm", "property": "plasma frequency and Fermi velocity", "method": {"name": "r²SCAN", "program": "The DFT code and BoltzTraP2 26.3.1", "known_error": "In our tests on 28 metals, its plasma frequencies missed the measured ones by 13% in the median and were mostly too high, most of all in the magnets Fe and FeSn, at 1.7 and 2.6 times the measured."}, "notes": ["BoltzTraP2 interpolated the bands from 231 irreducible k-points. The sums over the Fermi surface are at 300 K, without spin–orbit coupling. The plasma frequency is Drude's, unscreened. All electrons are taken to have one mean free path λ, which isn't calculated. Correlations that make electrons heavier are left out.", "These are the figures of the magnetic order that is given, and can change much with that order.", "The remaining notes are on the crystal's structure and ground state.", "r²SCAN can give a metal moments that are too large, or that the real one lacks, and can choose the wrong order."], "structure": {"cell": {"a": 6.552, "c": 5.484}, "sites": [["Sc", "2a", 0, 0, 0], ["Ti", "4d", 0, 0.5, 0.25], ["Ga", "8h", 0.3014, 0.3014, 0]], "relaxed_in": "r²SCAN", "starting_structure": "a calculated one from the Materials Project"}, "values": {"plasma_frequency_eV": 2.88, "rms_fermi_velocity_1e5_m_per_s": 3.27, "resistivity_times_mean_free_path_1e-16_ohm_m2": 20.6, "lowest_plasma_frequency_eV": 2.83, "highest_plasma_frequency_eV": 2.96, "resistivity_times_mean_free_path_along_best_axis_1e-16_ohm_m2": 20.6, "resistivity_times_mean_free_path_along_worst_axis_1e-16_ohm_m2": 20.7}, "ground_state": {"method": "r²SCAN", "program": "dft", "energy_above_hull_meV_per_atom": 0, "magnetic_order": "antiferromagnetic"}, "notes_on_the_results": {"notes": ["The plasma frequency is 2.83 eV in the ab plane and 2.96 along c, with a root mean square of 2.88.", "The resistivity times λ is 20.7 × 10⁻¹⁶ Ω m² in the ab plane and 20.6 along c, with a harmonic mean of 20.6."]}, "run_times": {"this_property": ["r²SCAN single point with band energies, 8 runs (14 atoms, 384 k-points, spin-polarised): from 17 s (bands at 42 k-points) to 83 s (bands at 320 k-points) on 16 vCPUs, summing to 6.0 min.", "BoltzTraP2, band interpolation and Boltzmann transport, 3 runs (14 atoms, 16 bands): from 5 s (42 irreducible k-points) to 7 s (231 irreducible k-points) on 4 vCPUs (AMD EPYC), summing to 17 s.", "Together these used 97 vCPU-minutes."]}}